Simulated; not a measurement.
{"property": "hyperfine couplings of a paramagnetic defect, as ESR and ENDOR would see them", "host": "silicon", "formula": "Si", "defect": "Au on a site of Si next to an interstitial Li", "symbol": "Au_Si–Li_i", "charge": 1, "spin_S": "3/2", "method": "Every coupling is calculated by DFT, and not measured, in the plane-wave PAW program VASP 6.6.1 (a patched build), with the tensors as in Szász, Hornos, Marsman and Gali (Phys. Rev. B 88, 075202). Each is under its method's name: the screened hybrid HSE06; DD-PBE0, an unscreened hybrid with a share of 1/ε∞ = 0.089 of exact exchange (with ε∞ from HSE06 in our DFT code); the meta-GGA r²SCAN; or the GGA PBEsol. With less exact exchange a trapped carrier tends to spread further. The cell has 216 sites, on r²SCAN's lattice from our DFT code, with the Γ point alone, a cutoff of 435 eV and the PAW files Au, Li_sv_GW and Si_GW. The starting structure and the spin came from an earlier search over sites, shapes and spins, in r²SCAN and HSE06 in our DFT code. HSE06 relaxed it at that spin, aiming at forces under 0.05 eV/Å. Each method was then made self-consistent at that one structure and spin, from HSE06's orbitals. To show the one k-point's error, which is probably smaller in the hybrids, PBEsol was also run on a 2×2×2 Monkhorst–Pack mesh. The contact term includes VASP's perturbative term for the core's polarisation at Au, which VASP finds with a GGA's potential in every method. It leaves out the frozen core's polarisation at Si. No quadrupole coupling is given for Au, as the field gradient there depends too much on the PAW file or on spin–orbit coupling. No zero-field splitting is given, since this method can't give one for spins on heavier atoms or on separate anions. The calculation is scalar-relativistic, with no spin–orbit coupling, and so has no g shift and no orbital term. It has no vibrations either. Nuclear spins, moments and abundances are from EasySpin's table, after Stone (IAEA INDC(NDS)-0658 and 0650).", "lab_check": "For transition-metal guests' own nuclei, the method missed its check against 28 measured couplings: HSE06's median error in a coupling's size was 39%, with 8 within 30%. DD-PBE0's was 39%, r²SCAN's 51% and PBEsol's 48%. Even the 16 d³ and d⁵ ions of V to Fe, which have little orbital moment, were all too small in size in HSE06, by 30 to 57%. The 5 d⁷ and d⁸ ions of Co, Ni and Cu, whose orbital term is left out, were all too large, by 15 to 216%. For nuclei other than transition-metal guests' own, the method passed its check against 73 measured couplings of 45 centres: HSE06's median error in a coupling's size was 7%, with 65 within 30%. DD-PBE0's was 7%, r²SCAN's 10% and PBEsol's 19%. HSE06's median error in 16 measured quadrupole couplings' sizes was 8%, and 58 of 71 centres had the point group of their source's model. Signs weren't checked, and many of the measured values were read from abstracts or from others' tables. Another 8 measured centres have no finished calculation.", "known_error": "In tests in HSE06 on a few centres, the largest coupling of the atom with the most spin changed by up to 7% in a cell twice as large (5 centres, in SiC, AlN, Si₃N₄ and HfO₂), by up to 3% with a higher cutoff and finer grids (9 centres), and by under 1% when relaxed further (10). In the first two of those tests, weaker couplings changed by up to 11% and 6%. All of those were at the Γ point. For five more centres in smaller cells of InGaZnO₄, In₂O₃ and ZnO, three of them at a mean-value point, the higher cutoff and finer grids changed none by over 4%. In narrower gaps the spin reaches further, and the errors are larger: for Se⁺ in Si, in PBEsol, 512 sites on a mesh changed the nearest Si's coupling by about 20%, and a weaker one by over a factor of two. Each PAW file was tested on a few small radicals or free ions, against all-electron X2C in PySCF in the same functional, with the coupling's operator by our own code. Each isotope below has VASP's error in a for the worst test with s-like spin, and for the worst with pure p or d spin, whose a comes from polarisation alone, where there was such a test. Those errors are percentages of the all-electron HSE06 value, and a positive one lies on the side away from zero. With p or d spin, much of r²SCAN's and PBEsol's difference from HSE06 in a is this error in the core's treatment, so b and the atoms' spins compare the functionals more fairly. The field gradients weren't tested in that way. Quadrupole couplings of B, Zn, Ga, Ge and In may be somewhat off. Searching 61 defects again, with three times the random moves, found a lower state at 7 of their 183 stable charges (4%).", "definitions": "Couplings are for H = S·A·I, with the state's whole spin S, and include the sign of the isotope's magnetic moment. The isotropic part a is the contact term. The axial part b is half of the dipolar principal value of largest size, so an axial tensor has a + 2b along its axis and a − b across it. At g = 2, 28.0 MHz splits a line by 1 mT. Vzz is the electric field gradient's principal value of largest size, and η is |Vxx − Vyy|/|Vzz|. In the methods other than HSE06, b and Vzz are from the principal values whose axes lie nearest to HSE06's. An atom's spin is the net spin, in electrons, of all the space that is nearer to it than to any other atom, so a vacancy's is shared among its neighbours. The parts by angular momentum are those within its PAW sphere, which misses much of a diffuse orbital and can take in some of a neighbour's. Places are in Å from the defect's middle. They and the axes are in the Cartesian frame of the primitive cell below. A small v is a vacancy.", "notes": ["Another state, with S = 1/2, was relaxed too, and in HSE06 lies 0.03 eV above this one, which is too close to tell which is the ground state.", "In PBEsol on the mesh a level is partly filled, or a filled one lies above an empty one, so there the state isn't a gapped ground state at this spin.", "Spin lies in the d shell of Au. Except in high-spin d⁵ and octahedral d³, the missing orbital term can change its couplings by up to a factor of three, or even their sign.", "The quadrupole coupling of Li may be somewhat too large. "], "structure_in_HSE06": {"in_words": "One Li lies between the sites, with 9 Si at 2.45 to 2.77 Å and 1 Au at 2.47 Å. One Au lies on a 4-fold site of Si, with 4 Si at 2.42 to 2.47 Å and 1 Li at 2.47 Å. Those two atoms are 2.47 Å apart.", "atoms_as_element_x_y_z_spin": ["Li -0.71 -0.71 0.71 0.07", "Au 0.71 0.71 -0.71 0.46", "Si 2.11 2.11 -2.11 0.28", "Si 0.70 -2.13 2.13 0.04", "Si -2.13 -2.13 -0.70 0.04", "Si -2.13 0.70 2.13 0.04", "Si -0.75 2.06 0.75 0.27", "Si 2.06 -0.75 0.75 0.27", "Si -0.75 -0.75 -2.06 0.27", "Si -0.71 -3.45 0.71 0.00", "Si -0.71 -0.71 3.45 0.00", "Si -3.45 -0.71 0.71 0.00"]}, "spin_on_all_atoms_by_element": {"HSE06": {"Au": 0.46, "Li": 0.07, "Si": 2.47}, "DD-PBE0": {"Au": 0.42, "Li": 0.07, "Si": 2.51}, "r²SCAN": {"Au": 0.42, "Li": 0.07, "Si": 2.52}, "PBEsol": {"Au": 0.37, "Li": 0.06, "Si": 2.57}, "PBEsol on the mesh": {"Au": 0.4, "Li": 0.07, "Si": 2.54}}, "isotopes": {"¹⁹⁷Au": {"I": "3/2", "γ/2π_MHz/T": 0.741, "Q_barn": 0.547, "natural_abundance_percent": 100.0, "tests_on_radicals": {"with pure d spin": {"all_electron_a_in_HSE06_MHz": -179, "VASP's_error_percent": {"HSE06": -9, "PBEsol": 14}}, "with s-like spin": {"all_electron_a_in_HSE06_MHz": 2786, "VASP's_error_percent": {"HSE06": 5, "r²SCAN": 8, "PBEsol": 12}}, "VASP's_error_in_b_in_HSE06_percent": 25}}, "⁷Li": {"I": "3/2", "γ/2π_MHz/T": 16.548, "Q_barn": -0.04, "natural_abundance_percent": 92.41, "tests_on_radicals": {"with s-like spin": {"all_electron_a_in_HSE06_MHz": 385, "VASP's_error_percent": {"HSE06": -5, "r²SCAN": -7, "PBEsol": -4}}}}, "²⁹Si": {"I": "1/2", "γ/2π_MHz/T": -8.465, "natural_abundance_percent": 4.6832, "tests_on_radicals": {"with s-like spin": {"all_electron_a_in_HSE06_MHz": -416, "VASP's_error_percent": {"HSE06": 1, "r²SCAN": -5, "PBEsol": 2}}, "with pure p spin": {"all_electron_a_in_HSE06_MHz": -145, "VASP's_error_percent": {"HSE06": 3, "r²SCAN": -15, "PBEsol": 8}}, "VASP's_error_in_b_in_HSE06_percent": -1}}}, "about_the_shells": "No symmetry was imposed on the runs. The approximate point group has those of the crystal's operations that keep the nearby atoms within 0.07 Å (0.2 Å in a flexible network, if its bonds match), and the main spins and their couplings within 15%, in HSE06 or on a mesh if one was run. Spins and tensors are averaged over it, since the supercell and its k-point often have less symmetry than the defect. Where they split like nuclei by more than that, the group found is too low. A shell is the nuclei of one element that lie about as far from the defect's middle and whose principal values match within about 5% of the largest, by symmetry or by chance. Its values are their mean, and its place, neighbours and axis are those of one of them. Only the defect's own atoms, those with the most spin and the most strongly coupled are given, and none that lies nearly as close to the defect's image in the next cell. The values are for one frozen structure, whose spin can be gathered on fewer atoms than ESR finds. A real centre that hops or tunnels between like distortions shows their average, and one on another of the host's sites may differ.", "approximate_point_group": "C3v", "shells": [{"nucleus": "¹⁹⁷Au", "count": 1, "role": "the defect's own and the one with the most spin in HSE06", "place_Å": "0.71 0.71 -0.71", "neighbours": "4 Si at 2.42 to 2.47 Å and 1 Li at 2.47 Å", "spin_on_each_atom": {"HSE06": 0.456, "DD-PBE0": 0.418, "r²SCAN": 0.419, "PBEsol": 0.369, "PBEsol on the mesh": 0.398}, "spin_in_its_sphere_in_HSE06": {"s": -0.006, "p": 0.228, "d": 0.094}, "isotropic_a_MHz": {"HSE06": -28.8, "DD-PBE0": -19.3, "r²SCAN": -29.0, "PBEsol": -7.45, "PBEsol on the mesh": -7.31}, "core's_part_of_a_in_HSE06_MHz": -3.34, "axial_b_MHz": {"HSE06": 0.52, "DD-PBE0": 0.25, "r²SCAN": 0.24, "PBEsol": 0.03, "PBEsol on the mesh": 0.27}, "principal_values_in_HSE06_MHz": [-29.3, -29.3, -27.7], "axis_of_b_in_HSE06": "0.58 0.58 -0.58"}, {"nucleus": "⁷Li", "count": 1, "role": "the defect's own", "place_Å": "-0.71 -0.71 0.71", "from_the_nearest_atom_with_the_most_spin_Å": 2.47, "neighbours": "9 Si at 2.45 to 2.77 Å and 1 Au at 2.47 Å", "spin_on_each_atom": {"HSE06": 0.073, "DD-PBE0": 0.067, "r²SCAN": 0.066, "PBEsol": 0.059, "PBEsol on the mesh": 0.065}, "spin_in_its_sphere_in_HSE06": {"s": 0.002, "p": 0.004}, "isotropic_a_MHz": {"HSE06": 4.89, "DD-PBE0": 4.55, "PBEsol": 3.64, "PBEsol on the mesh": 4.59}, "axial_b_MHz": {"HSE06": 0.51, "DD-PBE0": 0.45, "r²SCAN": 0.45, "PBEsol": 0.36, "PBEsol on the mesh": 0.41}, "principal_values_in_HSE06_MHz": [5.92, 4.38, 4.38], "axis_of_b_in_HSE06": "0.58 0.58 -0.58", "quadrupole_coupling_eQVzz/h_MHz": {"HSE06": 0.09, "DD-PBE0": 0.09, "r²SCAN": 0.1, "PBEsol": 0.1, "PBEsol on the mesh": 0.09}}, {"nucleus": "²⁹Si", "count": 3, "place_Å": "2.06 -0.75 0.75", "from_the_nearest_atom_with_the_most_spin_Å": 2.47, "neighbours": "3 Si at 2.35 to 2.38 Å, 1 Au at 2.47 Å and 1 Li at 2.77 Å", "spin_on_each_atom": {"HSE06": 0.271, "DD-PBE0": 0.245, "r²SCAN": 0.251, "PBEsol": 0.214, "PBEsol on the mesh": 0.225}, "spin_in_its_sphere_in_HSE06": {"s": 0.012, "p": 0.1, "d": 0.006}, "isotropic_a_MHz": {"HSE06": -29.8, "DD-PBE0": -25.4, "r²SCAN": -31.4, "PBEsol": -22.9, "PBEsol on the mesh": -26.7}, "axial_b_MHz": {"HSE06": -10.5, "DD-PBE0": -9.27, "r²SCAN": -9.58, "PBEsol": -7.71, "PBEsol on the mesh": -8.1}, "principal_values_in_HSE06_MHz": [-50.8, -19.3, -19.3], "axis_of_b_in_HSE06": "0.59 -0.57 0.57"}, {"nucleus": "²⁹Si", "count": 1, "place_Å": "2.11 2.11 -2.11", "from_the_nearest_atom_with_the_most_spin_Å": 2.42, "neighbours": "3 Si at 2.34 Å and 1 Au at 2.42 Å", "spin_on_each_atom": {"HSE06": 0.276, "DD-PBE0": 0.241, "r²SCAN": 0.242, "PBEsol": 0.204, "PBEsol on the mesh": 0.223}, "spin_in_its_sphere_in_HSE06": {"s": 0.006, "p": 0.104, "d": 0.008}, "isotropic_a_MHz": {"HSE06": -10.9, "DD-PBE0": -8.28, "r²SCAN": -12.7, "PBEsol": -8.42, "PBEsol on the mesh": -10.9}, "axial_b_MHz": {"HSE06": -10.8, "DD-PBE0": -9.08, "r²SCAN": -9.27, "PBEsol": -7.17, "PBEsol on the mesh": -8.05}, "principal_values_in_HSE06_MHz": [-32.5, -0.08, -0.08], "axis_of_b_in_HSE06": "0.58 0.58 -0.58"}, {"nucleus": "²⁹Si", "count": 3, "place_Å": "4.75 4.75 -2.01", "from_the_nearest_atom_with_the_most_spin_Å": 5.86, "neighbours": "4 Si at 2.35 to 2.36 Å", "spin_on_each_atom": {"HSE06": 0.038, "DD-PBE0": 0.037, "r²SCAN": 0.038, "PBEsol": 0.035, "PBEsol on the mesh": 0.037}, "spin_in_its_sphere_in_HSE06": {"s": 0.002, "p": 0.016, "d": 0.001}, "isotropic_a_MHz": {"HSE06": -5.5, "DD-PBE0": -5.01, "r²SCAN": -6.68, "PBEsol": -5.23, "PBEsol on the mesh": -6.72}, "axial_b_MHz": {"HSE06": -1.84, "DD-PBE0": -1.74, "r²SCAN": -1.77, "PBEsol": -1.57, "PBEsol on the mesh": -1.61}, "principal_values_in_HSE06_MHz": [-9.18, -3.74, -3.59], "axis_of_b_in_HSE06": "0.62 0.62 -0.48"}, {"nucleus": "²⁹Si", "count": 6, "place_Å": "-3.44 4.74 0.72", "from_the_nearest_atom_with_the_most_spin_Å": 5.96, "neighbours": "4 Si at 2.36 Å", "spin_on_each_atom": {"HSE06": 0.033, "DD-PBE0": 0.033, "r²SCAN": 0.034, "PBEsol": 0.033, "PBEsol on the mesh": 0.034}, "spin_in_its_sphere_in_HSE06": {"s": 0.002, "p": 0.014, "d": 0.001}, "isotropic_a_MHz": {"HSE06": -5.79, "DD-PBE0": -5.5, "r²SCAN": -7.07, "PBEsol": -5.84, "PBEsol on the mesh": -7.27}, "axial_b_MHz": {"HSE06": -1.55, "DD-PBE0": -1.52, "r²SCAN": -1.55, "PBEsol": -1.44, "PBEsol on the mesh": -1.41}, "principal_values_in_HSE06_MHz": [-8.9, -4.31, -4.17], "axis_of_b_in_HSE06": "-0.62 0.62 0.49"}, {"nucleus": "²⁹Si", "count": 3, "place_Å": "-3.49 -3.48 -2.05", "from_the_nearest_atom_with_the_most_spin_Å": 6.08, "neighbours": "4 Si at 2.34 to 2.35 Å", "spin_on_each_atom": {"HSE06": 0.031, "DD-PBE0": 0.031, "r²SCAN": 0.032, "PBEsol": 0.031, "PBEsol on the mesh": 0.031}, "spin_in_its_sphere_in_HSE06": {"s": 0.002, "p": 0.013, "d": 0.001}, "isotropic_a_MHz": {"HSE06": -3.88, "DD-PBE0": -3.65, "r²SCAN": -5.13, "PBEsol": -3.84, "PBEsol on the mesh": -5.29}, "axial_b_MHz": {"HSE06": -1.51, "DD-PBE0": -1.47, "r²SCAN": -1.48, "PBEsol": -1.36, "PBEsol on the mesh": -1.33}, "principal_values_in_HSE06_MHz": [-6.9, -2.39, -2.34], "axis_of_b_in_HSE06": "0.63 0.63 0.45"}, {"nucleus": "²⁹Si", "count": 3, "place_Å": "-2.13 -2.13 -0.70", "from_the_nearest_atom_with_the_most_spin_Å": 4.02, "neighbours": "4 Si at 2.34 to 2.40 Å and 1 Li at 2.45 Å", "spin_on_each_atom": {"HSE06": 0.044, "DD-PBE0": 0.043, "r²SCAN": 0.042, "PBEsol": 0.043, "PBEsol on the mesh": 0.045}, "spin_in_its_sphere_in_HSE06": {"s": 0.001, "p": 0.015, "d": 0.004}, "isotropic_a_MHz": {"HSE06": -1.53, "DD-PBE0": -1.5, "r²SCAN": -3.43, "PBEsol": -1.97, "PBEsol on the mesh": -3.76}, "axial_b_MHz": {"HSE06": -1.76, "DD-PBE0": -1.66, "r²SCAN": -1.65, "PBEsol": -1.49, "PBEsol on the mesh": -1.51}, "principal_values_in_HSE06_MHz": [-5.05, 0.27, 0.17], "axis_of_b_in_HSE06": "0.64 0.64 -0.41"}], "agreement_between_methods": {"about": "Each is against HSE06. The overlap is 1 − Σ|s − s′|/Σ(|s| + |s′|) over all atoms, and is 1 where their spins are the same. The counts and the mean are over the shells above that have a principal value of 5 MHz or more in HSE06, and the mean is of the changes' sizes, in the principal value whose axis lies nearest to that of HSE06's largest.", "DD-PBE0": {"overlap_of_the_atoms'_spins": 0.95, "shells_with_the_same_sign_of_a": "8 of 8", "same_strongest_shell": true, "mean_change_in_the_largest_principal_value_percent": 12}, "r²SCAN": {"overlap_of_the_atoms'_spins": 0.95, "shells_with_the_same_sign_of_a": "7 of 7", "same_strongest_shell": true, "mean_change_in_the_largest_principal_value_percent": 12}, "PBEsol": {"overlap_of_the_atoms'_spins": 0.88, "shells_with_the_same_sign_of_a": "8 of 8", "same_strongest_shell": true, "mean_change_in_the_largest_principal_value_percent": 22}}, "host_crystal": {"space_group": "Fd-3m", "primitive_cell_Å": ["0.0000 2.7221 -2.7221", "-2.7221 -2.7221 0.0000", "0.0000 2.7221 2.7221"], "supercell_matrix": [[-3, -6, -3], [-3, 0, 3], [-3, 0, -3]], "nearest_image_Å": 16.3}, "run_times": ["a rough start in PBEsol or PBEsol+U, an HSE06 relaxation, and the couplings in HSE06 and then in the three other methods, and in PBEsol on a mesh, in VASP (217 atoms): 16,127 s on 32 vCPUs (AMD EPYC).", "a rough start in PBEsol or PBEsol+U and an HSE06 relaxation of the other state, in VASP (217 atoms): 10,526 s on 32 vCPUs (AMD EPYC)."]}